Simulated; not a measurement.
{"formula": "Rb2Mo3O9(SeO3)", "space_group": "P6_3", "property": "Bader charges", "method": {"name": "r²SCAN, with Bader's analysis of the density", "program": "our DFT code", "known_error": "In our tests on over 100 crystals, our DFT code's and VASP's mean charges of an element differed by 0.01 e in the median, and by about 0.3 e at most, in perchlorates, where our DFT code's match a calculation with all the electrons."}, "notes": ["Sites are numbered by element in the order of the structure's list, and are given only where an element's atoms differ by 0.05 e or more.", "A Bader charge is not an oxidation state: in a salt it's usually smaller, and in an alloy it also counts how the atoms share the space.", "Our own script averages the atoms' charges, and gives any maximum of the density on a bond between two like atoms of a non-metal or metalloid to those atoms.", "The remaining notes are on the crystal's structure and ground state.", "The gap in r²SCAN is typically 20 to 30% too narrow, by our tests."], "values": {"mean_charges_e": {"Rb": 0.92, "Mo": 2.83, "Se": 2.11, "O": -1.04}, "charges_of_unlike_sites_e": {"O1": -1.06, "O2": -1.16, "O3": -1.05, "O4": -0.87}, "mean_basin_volumes_Å3": {"Rb": 28.2, "Mo": 8.9, "Se": 13.8, "O": 15.1}}, "structure": {"cell": {"a": 7.301, "c": 12.08}, "sites": [["Rb", "2b", "1/3", "2/3", 0], ["Rb", "2b", "1/3", "2/3", 0.3837], ["Mo", "6c", 0.1341, 0.3396, 0.6662], ["Se", "2a", 0, 0, 0.4359], ["O", "6c", 0.0868, 0.5472, 0.6193], ["O", "6c", 0.1178, 0.8723, 0.4958], ["O", "6c", 0.1223, 0.252, 0.1789], ["O", "6c", 0.2015, 0.405, 0.802]], "relaxed_in": "r²SCAN", "starting_structure": "a calculated one from the Materials Project"}, "ground_state": {"method": "r²SCAN", "program": "our DFT code", "energy_above_hull_meV_per_atom": 0, "magnetic_order": "none"}, "run_times": {"this_property": ["Our DFT code, r²SCAN single point with Bader charges (36 atoms, 75 k-points): 22 s on 16 vCPUs (AMD EPYC)."]}}